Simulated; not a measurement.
{"step": "cyclo[CH(SiH3)CHCHCHCH]* → cyclo[CH(SiH2)CHCHCHCH]* + H*", "face": "HfSi(210)", "about": "Part of a network of reactions for the thermal atomic layer deposition of HfSi on itself. The slab was cut from the crystal at rev-vdW-DF2's lattice (a = 6.878, b = 3.778, c = 5.234 Å), and is 6.0 Å thick, with its lowest 42% of atoms held and Si outermost. In rev-vdW-DF2 it had the lowest surface energy of 39 endings of 9 low-index faces that aren't polar, each in its smallest cell, at chemical potentials midway between those of the film's equilibria with its two neighbouring solids. In rev-vdW-DF2's tests of this slab with Cl, CO and an adatom, a finer k-mesh than the energies' moved an energy of adsorption by up to 0.004 eV (0.2%), a wider cell (where the site was the same) by 0.009 eV (0.5%), and more held layers by 0.07 eV (4.1%), where the percentages are of those energies' mean size.", "method": "Plane-wave PAW DFT in our DFT code. rev-vdW-DF2 made the structures and vibrations, from starts that learned potentials proposed, and r²SCAN+rVV10, optB88-vdW and RPBE are single points on those structures. optB88-vdW is close kin to rev-vdW-DF2, so their agreement shows little, and RPBE has no dispersion, so it binds large fragments too weakly. A star marks what is adsorbed. Each fragment is alone in its cell on a clean face, where a film that grows is crowded and rough. Energies are electronic, with no zero-point energy unless they say so. The slab is Hf24Si24, with its lowest 20 atoms held, in a cell of 1.07 nm² by 22.5 Å, with a dipole correction. Its k-mesh is 2×2 shifted for structures and 3×3 for energies, which are extrapolated from a Gaussian smearing of 0.2 eV. Each energy had a search for lower electronic states. rev-vdW-DF2's also tested for a magnet, and the other methods have spin only where it found one. Wavenumbers are with the slab held still, so by the reduced mass the stretch of a bond to one of its atoms is too low, by up to about half where that atom is much the lighter. Reactants and products are each at their lowest found, and apart, from runs that aren't among those timed here. For a metal complex that any cycle doses, a whole silane, H2, O2, O3 and N2O, that is only among the forms in which it lands from the gas. Free molecules and solids were relaxed in rev-vdW-DF2 too, in cells and meshes of their own, and each method has one cutoff for them and the slab. Atoms count as bonded within 1.22 times the sum of their covalent radii plus 0.1 Å, and hollows of different stacking aren't told apart.", "search": "The learned potential PET-MAD began 18 scans and 40 guesses with the bonds half made, and refined the lowest, which it also tried at 24 other places. Another learned potential climbed from 32 copies of the lowest tops. DFT tried 4 of the lowest paths, and a lower one may exist. Moves between sites and conformers are taken to be faster than the step. One calculator jumped between all these structures, which is the likely cause of any warning on its trajectory's energy.", "known_errors": ["Against 15 barriers of small molecules on Ru, Rh, Ir and NiAl, derived from measurements (three are those of functionals that match molecular beams, one of them RPBE), the mean absolute error was 0.41 eV (46% of the mean size) in rev-vdW-DF2, 0.50 (55%) in r²SCAN+rVV10, 0.35 (39%) in optB88-vdW and 0.16 (18%) in RPBE. On average rev-vdW-DF2 put the 7 from the gas 0.56 eV (77%) too low, the 5 splittings on the surface 0.29 eV (31%) too low and the 3 recombinations 0.28 eV (22%) too high. In rev-vdW-DF2, 29 differences between them of over 0.2 eV (0.87 on average) were 58% off, and 86% had the right sign. So rev-vdW-DF2 missed our pass mark (0.2 eV and 25%, with differences under 50% off and 85% right in sign). RPBE met it. Trends between faces are barely tested. No measured case had a halogen, a precursor or a large ligand, or was on Mo or a silicide.", "A random 162 steps were searched again on PET-MAD alone, about three times as hard and from another seed. In rev-vdW-DF2 its top was over 0.1 eV lower (about 14% of a typical barrier) in 24, and that much higher in 11. Only 10 of the lower ones were converged saddles that lead to the products, and those were at most 0.5 eV lower.", "As a test of the program alone, VASP made r²SCAN+rVV10 single points on the same structures for 1099 steps of smaller fragments without spin. Its barriers differed from our DFT code's by a mean 0.004 eV (0.6% of their mean size), and by at most 0.03."], "outcome": "The top is a saddle that was converged on DFT's forces, with a negative curvature along its mode. DFT relaxations from its two sides gave the structures before and after it. Those could stop at 0.05 eV/Å, so either may be a shelf and no true minimum.", "top_above_the_reactants_eV": {"rev-vdW-DF2": 0.2, "r²SCAN+rVV10": 0.27, "optB88-vdW": 0.32, "RPBE": 0.49, "range": "0.29 eV, 91% of their mean size (0.12 eV without RPBE)"}, "top_above_the_free_molecule_eV": {"rev-vdW-DF2": -1.74, "r²SCAN+rVV10": -1.81, "optB88-vdW": -1.56, "RPBE": -0.11, "range": "1.70 eV, 130% of their mean size (0.25 eV without RPBE)", "signs": "agree"}, "reaction_energy_eV": {"rev-vdW-DF2": 0.11, "r²SCAN+rVV10": 0.18, "optB88-vdW": 0.22, "RPBE": 0.46, "range": "0.35 eV, 144% of their mean size (0.11 eV without RPBE)", "signs": "agree"}, "rates": {"about": "By transition-state theory, at kT/h over the highest in free energy of the top and the two sides, with no tunnelling, diffusion or count of equivalent paths. Where two fragments meet, a constant is per site, and is to be multiplied by both coverages. The adsorbate's atoms vibrate harmonically on a rigid slab, with imaginary modes and those under 50 cm⁻¹ raised to that, which understates the entropy of what is loosely bound.", "°C": [200, 300, 400], "forward": {"rev-vdW-DF2_zero_point_change_to_the_top_eV": -0.07, "rev-vdW-DF2_prefactor_over_the_top_at_300_°C_per_s": "1.0e+12", "log10_rate_constant_per_s": {"rev-vdW-DF2": [10.5, 10.8, 11.0], "r²SCAN+rVV10": [9.9, 10.3, 10.5], "optB88-vdW": [9.3, 9.8, 10.2], "RPBE": [7.5, 8.3, 8.9], "range": [3.0, 2.5, 2.1], "range_without_RPBE": [1.2, 1.0, 0.8]}}, "backward": {"rev-vdW-DF2_zero_point_change_to_the_top_eV": 0.01, "rev-vdW-DF2_prefactor_over_the_top_at_300_°C_per_s": "4.2e+12", "log10_rate_constant_per_s": {"rev-vdW-DF2": [11.4, 11.7, 11.8], "r²SCAN+rVV10": [11.5, 11.7, 11.9], "optB88-vdW": [11.4, 11.6, 11.8], "RPBE": [12.2, 12.3, 12.3], "range": [0.8, 0.7, 0.5], "range_without_RPBE": [0.1, 0.1, 0.1]}}, "from_the_gas": {"about": "Of an ideal gas that is trapped at every collision, and then either leaves or takes this step, on 15 sites a nm².", "collisions_per_site_and_s_at_10_Pa": [8200.0, 7500.0, 6900.0], "log10_chance_per_collision": {"rev-vdW-DF2": [0.0, 0.0, 0.0], "r²SCAN+rVV10": [0.0, 0.0, 0.0], "optB88-vdW": [0.0, 0.0, 0.0], "RPBE": [-5.0, -5.3, -5.4], "range": [5.0, 5.3, 5.4], "range_without_RPBE": [0.0, 0.0, 0.0]}}}, "in_rev-vdW-DF2": {"apart": {"cyclo[CH(SiH3)CHCHCHCH]*": "Si to 2 Hf and 1 Si; H to 1 Hf (×2); C to 1 Hf", "H*": "H to 2 Hf", "cyclo[CH(SiH2)CHCHCHCH]*": "Si to 2 Hf and 1 Si; H to 1 Hf; C to 1 Si; C to 2 Hf; C to 1 Hf"}, "along_the_path": {"before": {"eV_against_the_top_on_the_structures_mesh": -0.05, "parting_Si1–H4_Å": 1.66, "bonded": "Si to 2 Hf and 1 Si; H to 1 Hf (×2); C to 1 Hf (×2); C to 1 Hf and 1 Si"}, "top": {"eV_against_the_top_on_the_structures_mesh": 0.0, "parting_Si1–H4_Å": 1.84, "bonded": "Si to 2 Hf and 1 Si; H to 1 Hf (×2); C to 1 Hf (×3); C to 1 Si"}, "after": {"eV_against_the_top_on_the_structures_mesh": -0.02, "parting_Si1–H4_Å": 2.2, "bonded": "Si to 2 Hf and 1 Si; H to 1 Hf; H to 2 Hf; C to 1 Hf (×3); C to 1 Si"}}, "at_the_top": {"bonds_to_the_slab_Å": {"Si1–Hf(s)": [2.73, 2.78], "Si1–Si(s)": [2.91], "H3–Hf(s)": [2.04], "H4–Hf(s)": [1.96], "C7–Hf(s)": [2.84], "C9–Hf(s)": [2.48], "C11–Hf(s)": [2.64], "C13–Si(s)": [2.09]}, "own_bonds_Å": {"Si1–H2": 1.5, "Si1–H3": 1.63, "Si1–H4": 1.84, "Si1–C5": 1.91, "C5–C7": 1.53, "C7–C9": 1.42, "C9–C11": 1.41, "C5–C13": 1.54, "C11–C13": 1.47}, "bader_charge_e": -1.41, "bader_charges_e": {"Si1": 1.75, "C5": -0.61, "C7": -0.2, "C9": -0.18, "C11": -0.15, "C13": -0.39}, "work_function_eV": {"clean": 4.4, "with_it": 4.03}, "d_band_centre_of_the_bonded_atoms_when_clean_eV": 1.4, "largest_move_of_a_slab_atom_Å": 0.18, "wavenumbers_cm-1": "44 83 146 175 238 261 277 301 334 397 543 570 597 692 716 733 760 771 798 810 858 896 908 964 998 1042 1055 1105 1133 1210 1212 1264 1347 1375 1394 1457 2103 2827 3033 3093 3105 3133", "structure_Å": "Si1 0.00 0.00 1.57; H2 -1.17 0.16 2.50; H3 0.07 -1.63 1.60; H4 -0.52 1.62 0.86; C5 1.64 0.50 2.41; H6 1.57 0.51 3.52; C7 2.15 1.87 1.96; H8 1.55 2.78 2.08; C9 3.55 1.86 2.14; H10 4.18 2.75 2.25; C11 4.02 0.53 2.13; H12 5.04 0.21 2.32; C13 2.85 -0.36 2.01; H14 2.94 -1.36 2.45; Hf(s) 0.56 1.32 -0.75; Hf(s) -0.04 -1.95 -0.41; Si(s) 2.34 -0.77 0.02; Hf(s) 3.84 1.55 -0.30"}}, "doubts": ["Some of these results are doubtful; see the notes after them."], "notes_on_the_results": {"doubts": ["On a rigid slab the saddle has no imaginary mode, so its lowest one is left out of the rates."]}, "run_times": ["a search for a fragment's poses with the learned potential PET-MAD (62 atoms): 859 s on 16 vCPUs (AMD EPYC).", "a search for a step's saddles with the learned potential PET-MAD (62 atoms): 452 s on 16 vCPUs (Intel Xeon).", "rev-vdW-DF2 search for a saddle and its ends in our DFT code, with the learned potential PET-MAD choosing the steps, 2 runs (62 atoms): 442 to 528 s each on 16 vCPUs (AMD EPYC, Intel Xeon).", "rev-vdW-DF2 relaxation of a slab in our DFT code (48 atoms): 69 s on 16 vCPUs (Intel Xeon).", "rev-vdW-DF2 single point on a slab in our DFT code, with a search for lower electronic states, 3 runs (48 to 62 atoms): 25 to 281 s each on 16 vCPUs (AMD EPYC, Intel Xeon).", "r²SCAN+rVV10 single point on a slab in our DFT code, with a search for lower electronic states, 2 runs (48 to 62 atoms): 90 to 349 s each on 16 vCPUs (AMD EPYC, Intel Xeon).", "optB88-vdW single point on a slab in our DFT code, with a search for lower electronic states, 2 runs (48 to 62 atoms): 36 to 50 s each on 16 vCPUs (AMD EPYC).", "RPBE single point on a slab in our DFT code, with a search for lower electronic states, 2 runs (48 to 62 atoms): 24 to 29 s each on 16 vCPUs (AMD EPYC).", "searches for saddles and their ends with a learned potential, and not DFT (62 atoms): 25 s on one shared H100.", "rev-vdW-DF2 force constants of an adsorbate by finite differences in our DFT code, 3 runs (62 atoms): 323 to 430 s each on 16 vCPUs (AMD EPYC)."]}